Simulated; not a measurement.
{"formula": "PuOs3B2", "space_group": "P6/mmm", "property": "magnetic ground state among collinear orders", "method": {"name": "r²SCAN", "program": "dft", "known_error": "On compounds of Ce, Yb and the actinides in our tests, it told rightly whether a magnet has a net moment or is an antiferromagnet in 29 of 41, and gave moments to 30 of 43 that have no magnetic order."}, "notes": ["The moments are spins alone, and a site's is that within a sphere whose radius is about 0.4 of its atom's shortest bond.", "The values with spin–orbit coupling rest on a further run, with no atom moved and the spins started along c. All the others leave it out. A small change in an actinide's spin doesn't show that the coupling matters little.", "A partly filled 5f shell has several states in r²SCAN, and a calculation can end in one that is up to 0.1 eV per atom above the lowest, with another gap and another ranking of the magnetic orders. In our tests, r²SCAN's volumes for metals with moments on plutonium ran from 6% too small to 10% too large.", "The moments on plutonium are the spins alone, without the orbital moment, which opposes the spin and is usually as large or larger. The real moments on plutonium, and their order, may be quite different, and in many such metals they vanish. With five 5f electrons plutonium's real moment is about 1 μB at most, and with six it is zero, so a larger spin here doesn't mean a larger real moment.", "DFT can miss strong correlation in the 5f bands of plutonium, so the real states at the Fermi level may be quite different.", "r²SCAN can give a metal moments that are too large, or that the real one lacks, and can choose the wrong order."], "caution": "Some of these results are doubtful; see the notes after them.", "values": {"magnetic_order": "antiferromagnetic", "kind_of_order_is_decided_in_this_method": true, "net_moment_μB_per_formula_unit": 0.0, "site_moments_μB": {"Pu": [4.52, -4.52]}, "with_spin_orbit": {"sizes_of_spin_moments_μB": {"Pu": 4.23}}, "without_it_on_the_same_k_points": {"sizes_of_spin_moments_μB": {"Pu": 4.53}}, "list_of_orders": [{"order": "spins opposed in none of the Pu–Pu pairs at 2.95 Å and 2/3 at 5.60 Å", "energy_meV_per_magnetic_atom": -1.3}, {"order": "parallel spins", "energy_meV_per_magnetic_atom": 0}, {"order": "the ground state's order (spins opposed in all of the Pu–Pu pairs at 2.95 Å and 2/3 at 5.60 Å)", "energy_meV_per_magnetic_atom": 5.9}, {"order": "spins opposed in none of the Pu–Pu pairs at 2.95 Å and 1/3 at 5.60 Å", "energy_meV_per_magnetic_atom": 6.6}]}, "structure": {"cell": {"a": 5.569, "c": 2.967}, "sites": [["Pu", "1a", 0, 0, 0], ["Os", "3g", 0.5, 0, 0.5], ["B", "2c", "1/3", "2/3", 0]], "relaxed_in": "r²SCAN", "starting_structure": "a calculated one from the Materials Project"}, "ground_state": {"method": "r²SCAN", "program": "dft", "energy_above_hull_meV_per_atom": 34}, "notes_on_the_results": {"notes": ["By their coarse meshes of k-points, the list's energies can be several meV off.", "Spins are opposed in all of the Pu–Pu pairs at 2.97 Å. The spins form alternating (101) layers, 2.5 Å apart.", "This is the lowest state found from eight collinear starts. The list's distances and energies, per Pu, are from rougher runs with fewer k-points, on the structure relaxed from parallel spins. With the two compared states relaxed and with the full k-points, this state lies 5.5 meV per Pu below parallel spins. The order that is lowest in the list ends 0.9 meV per Pu above this one. The list leaves out further states, from +27 up."]}}